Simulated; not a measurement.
{"material": "P6/mmm YCu₅(11-21) on I4/mmm TaNi₂(112)", "family": "joints between two conductors", "design": {"substrate": "TaNi2", "film": "YCu5", "fit": 1}, "method": "One abrupt interface between two stoichiometric slabs in vacuum, at 0 K, with the film strained to the substrate. Indices are on the axes of each space group's standard setting. Each crystal was relaxed beforehand in r²SCAN+rVV10 in VASP. The learned potential PET-MAD ranked its faces and endings, and with D3 chose the arrangement, and but for magnetic metals and some other magnets set the film's thinning and inner displacements and each slab's far face, which DFT holds as they are. r²SCAN+rVV10 in our DFT code (PAW, 480 eV, dipole correction) relaxed up to 6 Å on each side of the interface, and the same atoms of each slab alone, for up to three pairs of endings. The values are those of the pair with the highest work of separation less the cost of its two cuts, which is the potential's less what the bare slabs gain in DFT.", "check_against_measurements": {"summary": "The works were compared with published values for 30 pairs. The 6 pairs of solid elements, whose values rest on estimated surface energies, were 0.27 J/m² off (root mean square), but the 24 of a metal on a carbide, nitride or boride, mostly measured as liquid drops and then raised by 28% (the median by which the solid metals' calculated surface energies exceed their liquids' measured surface tensions), were 1.3 J/m² too high on average, and their differences hardly beat predicting none (1.15 against 1.26 J/m²). The work functions of 41 faces, nearly all of elements, were 0.31 eV off, and 0.11 eV too low on average. Works between other compounds, and the distance, are unchecked. About a fifth of the library was added after this comparison: most of its magnets, ordered alloys and semimetals, every crystal of over 24 atoms, and those with Pr, Nd or a noble gas.", "properties": {"work of separation": {"bar": "missed, with an error in a change of 1.18 J/m², against a bar of 0.45 and 1.44 for predicting no change", "least_change_taken_as_resolved": "1.45 J/m²"}, "contact potential": {"bar": "missed, with an error in a change of 0.41 eV, against a bar of 0.30 and 0.82 for predicting no change", "least_change_taken_as_resolved": "0.45 eV"}}}, "warnings": ["Nothing tests how far the two crystals would react in time, or whether this interface could be grown. Other faces, endings or oxygen contents can give very different values."], "substrate": {"formula": "TaNi2", "space_group": "I4/mmm", "lattice_lengths_A": [3.135, 3.135, 7.807], "face": "(112)", "cells_in_the_ending": 1, "outer_planes_before_relaxing": "Ni, Ni at 0.6 Å, Ta at 1.3 Å, Ni at 1.9 Å", "on_the_relaxed_bare_face": "each element's outermost atom lies at a depth of 0.0 Å for Ni and 1.0 Å for Ta", "bare_work_function_eV": 4.48}, "film": {"formula": "YCu5", "space_group": "P6/mmm", "lattice_lengths_A": [4.995, 4.995, 4.01], "face": "(11-21)", "cells_in_the_ending": 1, "outer_planes_before_relaxing": "YCu₄, Cu at 1.1 Å, YCu₄ at 2.1 Å", "on_the_relaxed_bare_face": "each element's outermost atom lies at a depth of 0.0 Å for Cu and 0.1 Å for Y", "note": "The lattice lengths are the unstrained crystal's, and the bare levels the strained film's.", "bare_work_function_eV": 3.95}, "fit": "1 cell of YCu₅(11-21) on 2 of TaNi₂(112), with [2-1-1-3] along [3-1-1], in 39.8 Å² and 72 atoms; the film is strained by +2.5% and −5.0% in the plane and +1.5% along its normal", "values": {"work_of_separation_J_per_m2": 4.25, "shortest_distance_across_A": 2.38, "contact_potential_eV": -0.53}, "standard_errors": {"work_of_separation_J_per_m2": 0.23, "contact_potential_eV": 0.53, "shortest_distance_across_A": 0.02}, "definitions": {"work_of_separation_J_per_m2": "The energy to part the interface into two relaxed slabs, with the film still strained.", "shortest_distance_across_A": "The shortest distance between an atom of the substrate and one of the film.", "contact_potential_eV": "The film's work function less the substrate's, on the bare faces that join.", "standard_errors": "Rough allowances for tied endings, a field in a slab, charge in r²SCAN's bands or a semimetal's gap on the k-mesh. They aren't statistical, and leave out the method's own error."}, "search": ["the learned potential PET-MAD, with D3's dispersion, relaxed 96 placings of 6 pairs of endings, and has a work of separation of 4.49 J/m² for this one", "TaNi₂ ends, before relaxing and in one cell of its face, in Ni, Ni at 0.6 Å, Ta at 1.3 Å, Ni at 1.9 Å", "YCu₅ ends, before relaxing and in one cell of its face, in YCu₄, Cu at 1.1 Å, YCu₄ at 2.1 Å"], "other_endings": ["in the same DFT with TaNi₂ ending in Ta, Ni at 0.6 Å, Ni at 1.3 Å, Ta at 1.9 Å, which ranks 0.15 J/m² behind: contact potential +0.52 eV and work of separation 4.08 J/m², with a bare work function of 3.43 eV for TaNi₂ and Cu–Ni nearest across (its joined cell's furthest atom, of Cu, moved 0.39 Å)", "in the same DFT with TaNi₂ ending in Ni, Ta at 0.6 Å, Ni at 1.3 Å, Ni at 1.9 Å, which ranks 0.18 J/m² behind: contact potential +0.08 eV and work of separation 3.78 J/m², with a bare work function of 3.87 eV for TaNi₂ and Cu–Ni nearest across (its joined cell's furthest atom, of Ni, moved 1.21 Å; less sure, for a rearranged joined cell)", "another pair of endings ties with the first, in this ranking or in the potential's alone, so its values could have come first"], "bonding": "shortest distance across 2.38 Å (Cu–Ni, the film's atom first); contacts within 1.17 times their covalent radii and 0.7 Å of both atoms' shortest: Cu–Ni 32.7 per nm² at 2.38–2.88 Å, Y–Ni 10.1 per nm² at 2.61–3.02 Å, Cu–Ta 10.1 per nm² at 2.64–2.70 Å", "structure": {"cell_A": [[4.433, 4.489, 0.0], [-4.433, 4.489, 0.0], [0.0, 0.0, 38.4]], "symbols": "Ta Ni Ni Ta Ni Ni Ta Ni Ni Ta Ni Ni Ta Ni Ni Ta Ni Ni Ta Ni Ni Ta Ni Ni Ta Ni Ni Ta Ni Ni Ta Ni Ni Ta Ni Ni Cu Y Cu Cu Cu Cu Cu Y Cu Cu Cu Cu Cu Y Cu Cu Cu Cu Cu Y Cu Cu Cu Cu Cu Y Cu Cu Cu Cu Cu Y Cu Cu Cu Cu", "substrate_atoms": 36, "positions_from_the_learned_potential_A": [[-0.0, 2.09, 7.54], [2.21, 3.12, 8.08], [-0.0, 4.34, 8.62], [-2.22, 5.45, 9.28], [-0.01, 6.6, 9.95], [2.21, 3.24, 10.62], [-0.0, 4.37, 11.26], [-2.22, 5.5, 11.86], [0.0, 2.15, 12.53], [2.21, 3.29, 13.13], [-0.0, 8.91, 13.92], [-2.21, 5.6, 14.41], [0.0, 2.2, 15.23], [2.32, 3.41, 15.57], [-0.01, 4.57, 16.22], [-2.2, 5.54, 17.03], [0.01, 6.68, 17.79], [1.25, 3.17, 17.63], [-0.0, 6.58, 7.54], [-2.22, 3.12, 8.08], [-0.0, 8.82, 8.62], [2.21, 5.45, 9.28], [-0.01, 2.11, 9.95], [-2.23, 3.24, 10.62], [-0.0, 8.86, 11.26], [2.22, 5.5, 11.86], [0.0, 6.64, 12.53], [-2.21, 3.29, 13.13], [0.0, 4.4, 13.79], [2.21, 5.6, 14.41], [0.0, 6.71, 15.1], [-2.32, 3.41, 15.56], [0.0, 8.88, 16.55], [2.2, 5.53, 17.02], [-0.01, 1.43, 18.48], [-1.28, 3.18, 17.64], [-0.01, 8.64, 30.86], [-0.02, 5.88, 30.03], [1.39, 1.44, 30.1], [-1.42, 1.44, 30.1], [-2.27, 3.67, 30.0], [2.25, 3.68, 30.0], [-0.01, 3.07, 28.99], [-0.01, 0.15, 28.0], [1.45, 4.67, 27.9], [-1.47, 4.67, 27.9], [2.18, 2.41, 27.93], [-2.2, 2.41, 27.93], [-0.01, 6.33, 26.89], [-0.01, 3.43, 25.82], [-2.97, 3.45, 25.82], [2.95, 3.45, 25.82], [2.2, 5.69, 25.8], [-2.22, 5.69, 25.8], [-0.01, 0.59, 24.76], [-0.01, 6.76, 23.7], [1.43, 2.18, 23.62], [-1.46, 2.18, 23.62], [-2.22, 4.43, 23.72], [2.2, 4.43, 23.72], [-0.01, 3.85, 22.63], [-0.01, 0.97, 21.32], [1.51, 5.54, 21.7], [-1.53, 5.54, 21.69], [2.25, 3.3, 21.53], [-2.27, 3.3, 21.53], [-0.01, 7.08, 20.54], [-0.01, 4.32, 19.62], [-3.12, 4.03, 19.06], [3.1, 4.02, 19.05], [2.21, 6.35, 19.52], [-2.23, 6.35, 19.52]], "relaxed_positions_A": [[-0.0, 2.09, 7.54], [2.21, 3.12, 8.08], [-0.0, 4.34, 8.62], [-2.22, 5.45, 9.28], [-0.01, 6.6, 9.95], [2.21, 3.24, 10.62], [-0.0, 4.37, 11.26], [-2.22, 5.5, 11.86], [0.0, 2.15, 12.53], [2.2, 3.28, 13.15], [-0.0, 8.91, 13.86], [-2.22, 5.58, 14.43], [-0.0, 2.18, 15.24], [2.31, 3.37, 15.6], [-0.0, 4.56, 16.23], [-2.2, 5.52, 17.05], [-0.0, 6.71, 17.78], [1.25, 3.17, 17.67], [-0.0, 6.58, 7.54], [-2.22, 3.12, 8.08], [-0.0, 8.82, 8.62], [2.21, 5.45, 9.28], [-0.01, 2.11, 9.95], [-2.23, 3.24, 10.62], [-0.0, 8.86, 11.26], [2.22, 5.5, 11.86], [0.0, 6.64, 12.53], [-2.2, 3.28, 13.15], [-0.0, 4.39, 13.79], [2.21, 5.58, 14.43], [-0.0, 6.7, 15.1], [-2.32, 3.37, 15.6], [-0.0, 8.93, 16.44], [2.19, 5.52, 17.05], [-0.0, 1.37, 18.44], [-1.26, 3.17, 17.67], [-0.01, 8.63, 30.94], [-0.01, 5.88, 30.11], [1.39, 1.44, 30.18], [-1.41, 1.44, 30.18], [-2.27, 3.67, 30.08], [2.25, 3.67, 30.09], [-0.01, 3.07, 29.08], [-0.01, 0.15, 28.08], [1.45, 4.67, 27.98], [-1.47, 4.67, 27.98], [2.19, 2.41, 28.01], [-2.2, 2.41, 28.01], [-0.01, 6.32, 26.97], [-0.01, 3.43, 25.9], [-2.96, 3.45, 25.9], [2.95, 3.45, 25.9], [2.2, 5.69, 25.88], [-2.22, 5.69, 25.88], [-0.01, 0.59, 24.84], [-0.01, 6.74, 23.78], [1.43, 2.17, 23.68], [-1.44, 2.17, 23.68], [-2.22, 4.42, 23.78], [2.21, 4.42, 23.78], [-0.01, 3.85, 22.67], [-0.01, 0.96, 21.38], [1.49, 5.54, 21.75], [-1.51, 5.54, 21.75], [2.23, 3.3, 21.56], [-2.24, 3.3, 21.56], [-0.01, 7.07, 20.56], [-0.01, 4.33, 19.64], [-3.1, 4.0, 19.09], [3.1, 4.0, 19.09], [2.23, 6.33, 19.56], [-2.24, 6.33, 19.56]], "largest_force_eV_per_A": 0.018}, "run_times": ["structure search with the learned potential PET-MAD and D3 (72 atoms): 497 s on 16 vCPUs (AMD EPYC).", "r²SCAN+rVV10 relaxation of a slab in our DFT code, 7 runs (36 to 72 atoms): 46 to 933 s each on 16 vCPUs (AMD EPYC, Intel Xeon).", "r²SCAN+rVV10 single point of a slab in our DFT code, 7 runs (36 to 72 atoms): 26 to 387 s each on 16 vCPUs (AMD EPYC, Intel Xeon)."]}